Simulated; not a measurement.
{"property": "local vibrational modes of a defect", "host": "bulk 2H-MoS₂", "formula": "MoS2", "defect": "Nb on a site of Mo paired with an interstitial H", "symbol": "Nb_Mo–H_i", "charge": "0", "space_group_of_the_host": "P6_3/mmc", "series": ["Local modes of an interstitial H paired with another defect, in bulk 2H-MoS₂", "Local modes of Nb_Mo–H_i in bulk 2H-MoS₂, by charge", "Local modes of Nb_Mo–H_i(0) across hosts"], "method": "Every value is calculated by DFT, and not measured, in the plane-wave PAW program VASP 6.6.1, and is in the meta-GGA r²SCAN unless it's under another method's name. The cell has 72 sites, on the measured lattice (Physical Review B 65, 0921051, 2002), with one mean-value k-point, a cutoff of 500 eV and the PAW files H_GW, Mo_sv_GW, Nb_sv_GW and S_GW. Each run began with a rough one in PBEsol. The form and spin that it starts from were the lowest at this charge in HSE06, in a search of many sites, shapes and spins in our DFT code, on an earlier build, in which this charge is stable for some Fermi levels. That leaves out states whose carrier spreads into the host's bands. Such a search misses a lower form in about 4% of cases. r²SCAN relaxed that start, and moved the light atom (H#1) by ±0.02 Å along three axes. The other force constants began as the perfect supercell's in r²SCAN, with guessed springs for new bonds. Those that a local mode needs were then calculated, by further moves along it, until at least 95% of it lay along calculated moves. That analysis is by our own code. To compare methods, the screened hybrid HSE06 and the GGAs PBEsol and RPBE were each set to relax the defect in that cell, and to move it there along the highest of those modes, up to three (only the highest of a degenerate set), allowing for a small change in their shape. All keep that one lattice. Each method's own would change its values. A stretch's anharmonic levels solve Schrödinger's equation on r²SCAN's curve along that mode alone. That leaves out its coupling to bends, rotation and the neighbours' own motion, which matters most for H between two atoms or in a strong hydrogen bond. There is no dispersion term, spin–orbit coupling, temperature or zero-point expansion of the lattice.", "lab_check": "For modes of H, r²SCAN passed a check against 43 measured lines, mostly stretches, in Si, Ge, III–V and II–VI compounds and oxides. Taking the anharmonic fundamental where one is given, it was 3.3% off on average and 12% at worst, and its changes between defects in one host were 15% off, with the right sign in all 61 that were over 3%. Ten of those stretches have only a harmonic value, which was 5% too high on average. With the same anharmonic shifts, HSE06 was about 4% off (mostly too high), PBEsol 6% (mostly too low) and RPBE 3%. Over both H and heavier atoms, 45 isotope shifts were 4.6% off. Most of the measured lines were read in abstracts, reviews and tables, and no mode in a gap of the host's bands was among them.", "known_error": "In 95 defects in oxides, nitrides and other crystals with wide gaps, a cell of about twice this size changed local modes by 0.5% on average and 2.6% at most, but for one that relaxed otherwise. A 2×2×2 k-mesh changed those of about 120 defects by 0.2% on average and 3% at most. Harder PAW files at 950 eV changed 115 defects' modes by 0.5% on average and 7% at most. Moving every atom changed three defects' by at most 0.2%. A mode near a band's edge can count as local in one cell and not in another, and one can be missed if it's weakly localised, above all in a gap, or if it lies mostly on a displaced neighbour. Under 1,000 cm⁻¹ HSE06's values, which come from its forces, are now and then rough. ", "definitions": "A local mode here lies outside the perfect crystal's phonon bands (over 1% above their top, or in a gap and 2.5% clear of them), and has at least 30% of its kinetic energy on the light atoms and their neighbours. The defect's other atoms may have modes of their own, which are given apart, and only where they were calculated and lie over 2% above the bands. The point group is that of the atoms within about 3 Å of the defect, to 0.05 Å. Modes that it makes degenerate are given as one, at their mean, since the cell's shape and its k-points can split them, and can lower the point group too. Wavenumbers are harmonic unless they're called anharmonic, and are for each element's commonest isotope. Whether a mode shows in infrared absorption or Raman scattering isn't calculated. A light atom's force constants and own wavenumbers are with every other atom held, along its three principal axes, and aren't lines of a spectrum. Its quartiles are those of the wavenumbers among which its kinetic energy along that axis is shared once all atoms move. Inside the host's bands these are rough, since they rest mostly on the perfect crystal's force constants, and are no sharp lines. A small v is a vacancy.", "notes": ["In the search r²SCAN preferred a somewhat different structure, so in r²SCAN this one may be metastable."], "structure_in_r²SCAN": {"shape": "One H lies between the sites, with 1 S at 1.36 Å. One Nb lies on a 6-fold site of Mo, with 6 S at 2.42 to 2.46 Å. Those two atoms are 3.53 Å apart.", "point_group": "Cs", "atoms_Å": {"H#1": "0.000 0.000 0.000", "S#2": "0.003 -0.199 -1.344", "Nb#3": "0.003 -2.124 -2.817"}, "largest_force_left_eV/Å": 0.008}, "electrons_in_r²SCAN": {"net_spin_μB": 0, "least_gap_within_one_spin_at_the_k_point_eV": 1.37, "energies_of_other_net_spins_above_it_unrelaxed_eV": {"2 μB": 1.33}}, "top_of_the_host's_phonon_bands_in_r²SCAN": "476 cm⁻¹, from the force constants of a perfect cell of 120 sites. Those lack the long-range field of the longest longitudinal optical waves, which may lie higher, or in a gap. Without that field a gap among the optical bands can also close, and a mode in it then isn't listed.", "local_modes": [{"r²SCAN_wavenumber_cm⁻¹": 2491, "degeneracy": 1, "lies": "424% above the host's phonon bands", "motion": "It mainly stretches S#2–H#1.", "shares_of_its_kinetic_energy": {"H#1": 0.97, "S#2": 0.03}, "moves_for_a_longest_of_1": {"H#1": "0.00 0.14 0.99"}, "changes_of_bonds_with_those_moves": {"H#1–S#2": 1.03}, "direction_of_H#1's_move": "8° from the c axis", "isotopes_in_r²SCAN": [{"change": "D in place of H at H#1", "wavenumber_cm⁻¹": 1789, "shift_cm⁻¹": -701.9, "ratio_of_H's_to_D's": 1.392}, {"change": "³⁴S in place of ³²S at S#2", "wavenumber_cm⁻¹": 2489, "shift_cm⁻¹": -2.2}], "anharmonic_in_r²SCAN": {"fundamental_cm⁻¹": 2338, "change_from_the_harmonic_%": -6.1, "first_overtone_cm⁻¹": 4516, "fundamental_with_D_cm⁻¹": 1711, "ratio_of_H's_to_D's": 1.367, "change_in_S#2–H#1_in_Å_and_energy_in_eV": ["-0.300 1.836", "-0.150 0.337", "0.000 0.000", "0.150 0.186", "0.300 0.556", "0.449 0.936", "0.599 1.245"]}, "by_method_cm⁻¹": {"r²SCAN": 2491, "HSE06": 2536, "PBEsol": 2304, "RPBE": 2412}, "methods'_range_as_%_of_their_mean": 9.5}, {"r²SCAN_wavenumber_cm⁻¹": 543, "degeneracy": 1, "lies": "14% above the host's phonon bands", "motion": "H#1 moves across its bond to S#2: a bend, or wag.", "shares_of_its_kinetic_energy": {"H#1": 0.77, "S#2": 0.19}, "moves_for_a_longest_of_1": {"H#1": "0.02 0.98 -0.17", "S#2": "0.00 -0.08 -0.03"}, "direction_of_H#1's_move": "80° from the c axis", "isotopes_in_r²SCAN": [{"change": "D in place of H at H#1", "no_value": "It then mixes with other modes, or no longer counts as local."}, {"change": "³⁴S in place of ³²S at S#2", "wavenumber_cm⁻¹": 540, "shift_cm⁻¹": -2.9}], "by_method_cm⁻¹": {"r²SCAN": 543, "HSE06": 569, "PBEsol": 532, "RPBE": 532}, "methods'_range_as_%_of_their_mean": 6.9}, {"r²SCAN_wavenumber_cm⁻¹": 481, "degeneracy": 1, "lies": "1% above the host's phonon bands, but so near them that the longest longitudinal optical waves, which the cell lacks, may reach it", "motion": "H#1 moves across its bond to S#2: a bend, or wag.", "shares_of_its_kinetic_energy": {"H#1": 0.68, "S#2": 0.23}, "moves_for_a_longest_of_1": {"H#1": "-1.00 0.02 -0.01", "S#2": "0.10 0.00 0.00"}, "direction_of_H#1's_move": "90° from the c axis", "isotopes_in_r²SCAN": [{"change": "D in place of H at H#1", "no_value": "It then mixes with other modes, or no longer counts as local."}, {"change": "³⁴S in place of ³²S at S#2", "no_value": "It then mixes with other modes, or no longer counts as local."}], "by_method_cm⁻¹": {"r²SCAN": 481, "HSE06": 527, "PBEsol": 455, "RPBE": 462}, "methods'_range_as_%_of_their_mean": 15.1}], "light_atoms_in_r²SCAN": [{"atom": "H#1", "neighbours_Å": {"S#2": 1.359}, "principal_axes": [{"axis": "0.00 0.13 0.99", "force_constant_eV/Å²": 22.3, "own_wavenumber_cm⁻¹": 2454, "quartiles_cm⁻¹": [2490, 2490, 2490]}, {"axis": "0.03 0.99 -0.13", "force_constant_eV/Å²": 0.93, "own_wavenumber_cm⁻¹": 502, "quartiles_cm⁻¹": [540, 540, 540]}, {"axis": "1.00 -0.03 0.01", "force_constant_eV/Å²": 0.7, "own_wavenumber_cm⁻¹": 436, "quartiles_cm⁻¹": [360, 480, 480]}], "harmonic_zero_point_energy_saved_by_D_meV": 60}], "bonds_by_method_Å": {"H#1–S#2": {"r²SCAN": 1.359, "HSE06": 1.355, "PBEsol": 1.384, "RPBE": 1.367}}, "host_crystal": {"primitive_cell_Å": ["3.1690 0.0000 0.0000", "-1.5845 2.7444 0.0000", "0.0000 0.0000 12.3240"], "supercell_matrices": {"72 sites": [[2, 4, 0], [2, -2, 0], [-1, 0, -1]]}}, "run_times": ["r²SCAN relaxation, force constants and local modes, in VASP, in the small cell (73 atoms): 2,377 s on 16 vCPUs (AMD EPYC).", "HSE06 relaxation and displacements, in VASP, in the small cell (73 atoms): 2,230 s on 32 vCPUs (AMD EPYC).", "PBEsol relaxation and displacements, in VASP, in the small cell (73 atoms): 574 s on 16 vCPUs (AMD EPYC).", "RPBE relaxation and displacements, in VASP, in the small cell (73 atoms): 730 s on 16 vCPUs (AMD EPYC).", "r²SCAN single point at another spin, in VASP, in the small cell (73 atoms): 276 s on 16 vCPUs (AMD EPYC)."]}